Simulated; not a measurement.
{"formula": "NiSbF5", "space_group": "P-1", "property": "electronic permittivity and Born charges", "method": {"name": "HSE06 perturbation theory, with the ions held, on the structure from r²SCAN+U (U = 2.4 eV on Ni), in its magnetic order", "program": "dft", "known_error": "In our tests of HSE06 on 15 magnetic insulators, beside four in which it gave no value or didn't finish, the electronic permittivity was typically 6% from the measured one, and no crystal's mean error was much over 10%, except in two compounds of Eu, whose values were 20 and 51% too high."}, "notes": ["The indices and the reflectance, at normal incidence, hold well below the gap and above the vibrations, and the polarisability is by Clausius and Mossotti's relation. A single permittivity is a mean over directions, and the single index and the reflectance follow from the mean electronic permittivity. The principal indices are listed lowest first, and the birefringence is their spread.", "Tensors have x along a and y in the plane of a and b, and a Born tensor is that of the atom at its site's listed position, with a row for each direction of the field. An element's sites are numbered in the structure's order.", "The structure's stability wasn't tested in HSE06.", "The values leave out spin–orbit coupling.", "The remaining notes are on the crystal's structure and ground state.", "In our tests on five chlorides and bromides, the gap in r²SCAN with a U was up to 1.5 eV too narrow. We have tested no fluoride, whose gap may be several eV too narrow.", "r²SCAN+U can choose the wrong magnetic order, or give one to a crystal that really has none."], "values": {"electronic_permittivity": 2.59, "refractive_index": 1.61, "principal_refractive_indices": [1.524, 1.636, 1.666], "birefringence": 0.142, "reflectance_below_the_gap": 0.055, "electronic_polarisability_Å3_per_formula_unit": 8.1, "electronic_permittivity_tensor": [[2.46, 0.19, -0.09], [0.19, 2.63, 0], [-0.09, 0, 2.69]], "born_charges_e": [{"site": "Ni1", "mean": 2.27, "tensor": [[1.45, 0.34, -0.12], [0.21, 2.74, 0.24], [0.1, 0.17, 2.62]]}, {"site": "Ni2", "mean": 2.24, "tensor": [[2.49, -0.07, -0.33], [0.14, 2.25, -0.16], [-0.44, -0.42, 1.97]]}, {"site": "Sb", "mean": 3.72, "tensor": [[3.52, 0.69, -0.33], [0.7, 3.58, -0.29], [-0.38, -0.17, 4.06]]}, {"site": "F1", "mean": -1.24, "tensor": [[-1.08, -0.43, 0.36], [-0.54, -1.34, 0.63], [0.46, 0.58, -1.31]]}, {"site": "F2", "mean": -1.08, "tensor": [[-0.73, 0, -0.05], [0.13, -1.42, -0.56], [0.07, -0.66, -1.1]]}, {"site": "F3", "mean": -1.26, "tensor": [[-1.56, 0.33, -0.64], [0.14, -1.06, -0.16], [-0.72, 0.01, -1.17]]}, {"site": "F4", "mean": -1.19, "tensor": [[-0.99, -0.29, 0.4], [-0.21, -1.16, -0.16], [0.37, -0.18, -1.43]]}, {"site": "F5", "mean": -1.19, "tensor": [[-1.14, -0.44, 0.48], [-0.4, -1.09, 0.5], [0.37, 0.55, -1.35]]}]}, "structure": {"cell": {"a": 5.121, "b": 5.781, "c": 7.293, "alpha": 76.47, "beta": 74.85, "gamma": 72.16}, "sites": [["Ni", "1a", 0, 0, 0], ["Ni", "1f", 0.5, 0, 0.5], ["Sb", "2i", 0.1061, 0.5872, 0.7159], ["F", "2i", 0.15, 0.6465, 0.1202], ["F", "2i", 0.1772, 0.165, 0.1373], ["F", "2i", 0.1977, 0.3227, 0.439], ["F", "2i", 0.2995, 0.9373, 0.7698], ["F", "2i", 0.2646, 0.8059, 0.462]], "relaxed_in": "r²SCAN+U (U = 2.4 eV on Ni)", "starting_structure": "a calculated one from the Alexandria database"}, "ground_state": {"method": "r²SCAN+U", "program": "dft", "energy_above_hull_meV_per_atom": 85, "magnetic_order": "antiferromagnetic"}, "run_times": {"this_property": ["HSE06 single point (28 atoms, 8 k-points, spin-polarised): 53 s on 16 vCPUs (Intel Xeon).", "HSE06 DFPT permittivity and Born charges with their ground state (28 atoms, 8 k-points, further k-points of its own for the field's response, spin-polarised): 7.9 min on 32 vCPUs (Intel Xeon).", "Together these used 4.4 vCPU-hours."]}}